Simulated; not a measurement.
{"formula": "NaSmCoWO6", "space_group": "P2_1", "property": "phonon spectrum", "method": {"name": "harmonic phonons by finite displacements in r²SCAN+U", "program": "Our DFT code for the forces and phonopy 4.13 for the interpolation, with our own scripts for the force constants and sums", "known_error": "In our tests of r²SCAN on magnetic insulators, mostly with a U, the highest optical frequency at Γ, without any longitudinal shift, was typically 1% from the measured one and at worst 35% (17 crystals), and the entropy, which lacks the spins' part, up to 22% too low (4)."}, "notes": ["The force constants are from frozen waves at 8 distinct wavevectors, on a superlattice that is at least 10 Å across.", "The LO–TO splitting is from Born charges and ε∞ found by perturbation theory in our DFT code with PBEsol+U, on the crystal as relaxed in PBEsol+U, with a U of 3.32 eV on Co and 6.2 eV on W, so the longitudinal modes and the highest frequency are less sure than the rest.", "The optical frequencies at Γ are without the shift of the longitudinal modes.", "The sums over the modes are given whether or not the crystal survives to each temperature, and leave out anharmonicity, thermal expansion and the spins' part.", "The sums also lack the part of the 4f electrons that are held in the core.", "An instability between the calculated wavevectors could be missed, as could a weak one to a uniform strain.", "The Debye temperature is that of a Debye spectrum with the same mean frequency, and can lie far from the usual one, which rests on the sound waves.", "The dispersion's lines are in the reciprocal axes of the conventional cell, and run from Γ up to the wave that doubles the primitive cell. A point with * is interpolated, which is least sure for the lowest branches, and can make a real mode imaginary. At ζ = 0 the longitudinal modes have their shift for that direction.", "Wavevectors q are in the reciprocal axes of the conventional cell.", "Our tests of these vibrations against measurement had no crystal with a partly filled 4f shell in the core.", "The values leave out spin–orbit coupling.", "The remaining notes are on the crystal's structure and ground state.", "Sm is calculated as trivalent, with its 4f electrons held in the core, so their moment and levels are left out. Its PAW file is pslibrary's, regenerated with an added f projector that was set by agreement with VASP.", "Sm's empty 4f level may really lie below the conduction band, and narrow the gap.", "The ground state's band edges weren't searched for again with spin–orbit coupling, so its gap with that may be too wide. VASP's runs for spin–orbit coupling didn't start from the ground state's filling of the orbitals, and with a U they may have ended in others.", "In our tests on oxides, the gap in r²SCAN with a U missed measured ones by 0.5 eV on average, and was about as often too wide as too narrow.", "With spin–orbit coupling a gap in r²SCAN+U is usually too narrow, so it needn't be nearer the real one than the gap without.", "The ground state's values with spin–orbit coupling are our DFT code's without it, plus the changes that VASP finds in r²SCAN+U, since our DFT code can't add it with our PAW files that hold 4f electrons in the core.", "r²SCAN+U can choose the wrong magnetic order, or give one to a crystal that really has none."], "values": {"has_imaginary_modes": false, "highest_frequency_cm-1": 883, "optical_frequencies_at_gamma_cm-1": [86, 96, 116, 124, 130, 133, 136, 141, 150, 155, 160, 166, 170, 184, 194, 197, 200, 207, 223, 228, 229, 234, 239, 245, 246, 265, 272, 282, 295, 308, 313, 321, 327, 328, 344, 358, 384, 396, 404, 430, 435, 459, 472, 482, 497, 502, 534, 545, 547, 597, 599, 649, 658, 732, 786, 844, 854], "highest_longitudinal_frequency_at_gamma_cm-1": 880, "frequencies_at_zone_boundary_cm-1": {"q = (0, 0, 1/2)": [48, 48, 79, 87, 92, 117, 121, 123, 128, 134, 141, 151, 155, 160, 172, 179, 181, 188, 197, 202, 214, 219, 224, 226, 233, 239, 241, 255, 268, 280, 284, 292, 314, 315, 328, 329, 331, 356, 363, 376, 413, 419, 437, 459, 460, 470, 481, 500, 502, 535, 544, 587, 597, 632, 654, 655, 729, 808, 856, 883], "q = (1/2, 1/2, 0)": [72, 72, 90, 90, 103, 103, 123, 123, 129, 129, 137, 137, 151, 151, 160, 160, 168, 168, 197, 197, 215, 215, 229, 229, 239, 239, 249, 249, 278, 278, 297, 297, 322, 322, 340, 340, 358, 358, 390, 390, 408, 408, 429, 429, 462, 462, 500, 500, 525, 525, 579, 579, 596, 596, 704, 704, 764, 764, 846, 846], "q = (1/2, 0, 1/2)": [73, 74, 84, 93, 95, 98, 112, 120, 130, 135, 138, 153, 164, 170, 178, 178, 181, 187, 196, 198, 202, 214, 216, 220, 226, 231, 247, 254, 277, 281, 288, 290, 292, 319, 334, 341, 344, 356, 358, 365, 418, 425, 429, 435, 452, 472, 484, 506, 507, 511, 546, 555, 628, 652, 655, 707, 718, 812, 845, 866], "q = (0, 1/2, 1/2)": [78, 78, 81, 81, 96, 96, 114, 114, 124, 124, 150, 150, 170, 170, 180, 180, 192, 192, 198, 198, 221, 221, 225, 225, 241, 241, 248, 248, 272, 272, 287, 287, 309, 309, 325, 325, 350, 350, 372, 372, 412, 412, 451, 451, 465, 465, 496, 496, 516, 516, 555, 555, 595, 595, 695, 695, 781, 781, 856, 856], "q = (0, 1/2, 0)": [78, 78, 85, 85, 100, 100, 118, 118, 132, 132, 148, 148, 160, 160, 168, 168, 181, 181, 206, 206, 220, 220, 226, 226, 240, 240, 254, 254, 275, 275, 284, 284, 314, 314, 333, 333, 348, 348, 378, 378, 411, 411, 448, 448, 468, 468, 498, 498, 517, 517, 556, 556, 596, 596, 704, 704, 779, 779, 848, 848], "q = (1/2, 0, 0)": [78, 79, 84, 87, 99, 100, 119, 124, 125, 137, 140, 150, 158, 159, 169, 176, 180, 181, 185, 204, 208, 213, 217, 229, 233, 236, 244, 258, 269, 280, 301, 302, 306, 308, 329, 329, 336, 352, 357, 406, 412, 424, 430, 432, 454, 470, 490, 504, 507, 515, 546, 554, 637, 648, 669, 695, 722, 812, 841, 859], "q = (1/2, 1/2, 1/2)": [81, 81, 94, 94, 99, 99, 108, 108, 125, 125, 139, 139, 149, 149, 163, 163, 193, 193, 203, 203, 212, 212, 230, 230, 236, 236, 240, 240, 275, 275, 312, 312, 323, 323, 336, 336, 350, 350, 390, 390, 401, 401, 436, 436, 459, 459, 496, 496, 524, 524, 579, 579, 600, 600, 699, 699, 767, 767, 849, 849]}, "dispersion_cm-1": {"(ζ, 0, 0)": {"ζ = 0": [0, 0, 0, 86, 96, 115, 124, 131, 134, 136, 141, 150, 155, 160, 167, 171, 184, 194, 197, 200, 210, 224, 228, 229, 239, 240, 246, 248, 270, 272, 282, 308, 309, 314, 321, 328, 333, 344, 384, 395, 404, 423, 435, 448, 459, 482, 497, 498, 509, 534, 546, 551, 599, 642, 649, 698, 732, 811, 844, 854], "ζ = 1/4*": [44, 46, 78, 93, 96, 113, 118, 125, 129, 139, 144, 146, 149, 160, 162, 170, 185, 190, 196, 206, 206, 214, 228, 229, 235, 240, 242, 256, 266, 282, 286, 306, 308, 316, 321, 326, 334, 352, 377, 396, 412, 412, 434, 442, 460, 474, 488, 499, 513, 527, 547, 547, 620, 647, 657, 697, 728, 812, 842, 857], "ζ = 1/2": [78, 79, 84, 87, 99, 100, 119, 124, 125, 137, 140, 150, 158, 159, 169, 176, 180, 181, 185, 204, 208, 213, 217, 229, 233, 236, 244, 258, 269, 280, 301, 302, 306, 308, 329, 329, 336, 352, 357, 406, 412, 424, 430, 432, 454, 470, 490, 504, 507, 515, 546, 554, 637, 648, 669, 695, 722, 812, 841, 859]}, "(0, ζ, 0)": {"ζ = 0": [0, 0, 0, 87, 96, 116, 125, 130, 133, 137, 147, 152, 155, 162, 166, 170, 184, 194, 197, 206, 207, 223, 229, 234, 234, 244, 245, 248, 265, 273, 287, 295, 308, 313, 325, 327, 344, 358, 381, 390, 396, 430, 430, 450, 472, 480, 482, 499, 502, 545, 547, 547, 597, 606, 658, 732, 753, 786, 844, 854], "ζ = 1/4*": [44, 47, 74, 91, 98, 109, 118, 122, 136, 138, 142, 153, 155, 160, 161, 174, 180, 188, 199, 209, 210, 225, 231, 233, 236, 240, 249, 250, 268, 276, 284, 291, 313, 318, 325, 334, 343, 360, 367, 389, 400, 424, 436, 452, 470, 473, 488, 501, 507, 530, 550, 558, 593, 603, 675, 724, 764, 786, 844, 853], "ζ = 1/2": [78, 78, 85, 85, 100, 100, 118, 118, 132, 132, 148, 148, 160, 160, 168, 168, 181, 181, 206, 206, 220, 220, 226, 226, 240, 240, 254, 254, 275, 275, 284, 284, 314, 314, 333, 333, 348, 348, 378, 378, 411, 411, 448, 448, 468, 468, 498, 498, 517, 517, 556, 556, 596, 596, 704, 704, 779, 779, 848, 848]}, "(0, 0, ζ)": {"ζ = 0": [0, 0, 0, 86, 96, 115, 124, 131, 134, 136, 141, 150, 159, 160, 166, 171, 184, 195, 198, 200, 211, 227, 228, 229, 234, 239, 246, 255, 266, 272, 282, 295, 308, 315, 321, 328, 337, 355, 384, 393, 404, 404, 435, 459, 459, 473, 482, 497, 503, 534, 545, 584, 599, 627, 649, 659, 732, 804, 854, 880], "ζ = 1/4*": [30, 32, 57, 84, 93, 117, 122, 124, 131, 139, 144, 150, 157, 161, 167, 174, 182, 191, 199, 199, 214, 221, 226, 230, 233, 240, 241, 257, 265, 278, 282, 294, 309, 314, 324, 330, 334, 355, 373, 383, 409, 414, 436, 457, 461, 472, 482, 498, 502, 534, 544, 585, 598, 630, 650, 658, 731, 806, 855, 882], "ζ = 1/2": [48, 48, 79, 87, 92, 117, 121, 123, 128, 134, 141, 151, 155, 160, 172, 179, 181, 188, 197, 202, 214, 219, 224, 226, 233, 239, 241, 255, 268, 280, 284, 292, 314, 315, 328, 329, 331, 356, 363, 376, 413, 419, 437, 459, 460, 470, 481, 500, 502, 535, 544, 587, 597, 632, 654, 655, 729, 808, 856, 883]}}, "density_of_states": {"bin_width_cm-1": 50, "percent_of_modes": [1, 7, 12, 12, 14, 7, 9, 5, 6, 6, 5, 4, 2, 2, 2, 2, 2, 2]}, "mean_frequency_cm-1": 335, "mean_frequency_by_element_cm-1": {"Na": 180, "Sm": 139, "Co": 207, "W": 196, "O": 437}, "debye_temperature_of_the_mean_frequency_K": 642, "widest_gap_cm-1": 19, "branch_groups": [{"branches": 28, "range_cm-1": [0, 258], "kinetic_energy_percent": {"O": 23, "Sm": 20, "Na": 20, "Co": 19, "W": 17}}, {"branches": 30, "range_cm-1": [265, 822], "kinetic_energy_percent": {"O": 92}}, {"branches": 2, "range_cm-1": [841, 883], "kinetic_energy_percent": {"O": 98}}], "zero_point_energy_meV_per_atom": 62.2, "vibrational_free_energy_meV_per_atom": {"50 K": 62, "100 K": 60, "200 K": 50, "298 K": 32, "600 K": -60, "1000 K": -238}, "vibrational_entropy_J_per_K_mol_atoms": {"50 K": 1.4, "100 K": 5.4, "200 K": 14.0, "298 K": 21.2, "600 K": 36.4, "1000 K": 48.5}, "isochoric_heat_capacity_J_per_K_mol_atoms": {"50 K": 3.2, "100 K": 8.8, "200 K": 16.1, "298 K": 19.6, "600 K": 23.3, "1000 K": 24.3}, "isochoric_specific_heat_at_298_K_J_per_g_K": 0.383, "mean_on_site_force_constant_N_per_m": {"Na": 49, "Sm": 221, "Co": 165, "W": 684, "O": 215}, "rms_displacement_along_one_axis_at_298_K_Å": {"Na": 0.118, "Sm": 0.069, "Co": 0.069, "W": 0.059, "O": 0.083}, "rms_displacement_along_one_axis_at_0_K_Å": {"Na": 0.067, "Sm": 0.032, "Co": 0.04, "W": 0.027, "O": 0.056}, "rms_displacement_by_axis_at_298_K_Å": {"Na": {"a": 0.112, "b": 0.12, "c": 0.122}, "Sm": {"a": 0.069, "b": 0.068, "c": 0.069}, "Co": {"a": 0.069, "b": 0.071, "c": 0.068}, "W": {"a": 0.059, "b": 0.059, "c": 0.058}, "O": {"a": 0.082, "b": 0.084, "c": 0.083}}}, "structure": {"cell": {"a": 5.415, "b": 5.543, "c": 7.83, "beta": 90.3}, "sites": [["Na", "2a", 0.246, 0, 0.0007], ["Sm", "2a", 0.2627, 0.0906, 0.5001], ["Co", "2a", 0.2505, 0.5391, 0.7525], ["W", "2a", 0.2418, 0.535, 0.2328], ["O", "2a", 0.0448, 0.219, 0.7793], ["O", "2a", 0.0715, 0.2414, 0.2148], ["O", "2a", 0.1563, 0.508, 0.4936], ["O", "2a", 0.3302, 0.5652, 0.0107], ["O", "2a", 0.4446, 0.8082, 0.3092], ["O", "2a", 0.4725, 0.835, 0.6927]], "relaxed_in": "r²SCAN+U (U = 2.3 eV on Co and 3 eV on W)", "starting_structure": "a calculated one from the Open Quantum Materials Database"}, "ground_state": {"method": "r²SCAN+U", "program": "our DFT code", "energy_above_hull_meV_per_atom": 0, "magnetic_order_without_4f_moments": "antiferromagnetic"}, "notes_on_the_results": {"notes": ["The zone's boundary is listed only where a wave doubles the cell. The softest mode there has 39% of its kinetic energy on Sm, 35% on W and 15% on O, and moves the atoms mostly along a. Sm moves furthest.", "The forces are those of its calculated antiferromagnetic order at 0 K."]}, "run_times": {"this_property": ["Our DFT code, r²SCAN+U single point, 271 runs (spin-polarised): from 36 s (40 atoms, 32 k-points) to 7.0 min (80 atoms, 16 k-points) on 16 vCPUs, summing to 11 h.", "Our DFT code, PBEsol+U single point, 3 runs (40 atoms, spin-polarised): from 29 s to 5.5 min (both of those: 24 k-points) on 16 vCPUs, summing to 8.1 min.", "Our DFT code, PBEsol+U search for the lowest filling of the orbitals (40 atoms, 9 k-points, spin-polarised, light settings): 9.1 min on 4 vCPUs (AMD EPYC).", "Our DFT code, PBEsol+U relaxation (40 atoms, 24 k-points, spin-polarised, 7 steps): 4.2 min on 16 vCPUs (AMD EPYC).", "Our DFT code, PBEsol+U single point with band energies, 2 runs (40 atoms, 96 k-points, spin-polarised): 76 s (bands at 20 k-points) and 2.7 min (bands at 73 k-points) on 16 vCPUs (AMD EPYC).", "Our DFT code, PBEsol+U DFPT permittivity and Born charges with their ground state (40 atoms, 32 k-points, 128-point k-mesh for the field's response in a reduced basis, spin-polarised): 13 min on 32 vCPUs (Intel Xeon).", "phonopy, phonon spectrum and thermal properties from given force constants (20 atoms): 16 s on 4 vCPUs (Intel Xeon).", "phonopy, phonon density of states from given force constants (20 atoms): 6 s on 4 vCPUs (Intel Xeon).", "phonopy, phonon dispersion from given force constants (20 atoms): 2 s on 4 vCPUs (Intel Xeon).", "Together these used 183 vCPU-hours."]}}